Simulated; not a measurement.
{"formula": "KAgB2Cl8", "space_group": "R-3", "property": "orbital make-up of the electronic states", "method": {"name": "r²SCAN, with Löwdin's projections of the states", "program": "our DFT code", "known_error": "In our tests on 61 crystals, our DFT code and VASP agreed within 0.05 eV on a centre and 1 point on a share nine times in ten, but another choice of orbitals often changes a share by 10 to 60% of itself, and typically moves a centre by 0.1 eV, or by 0.3 for an early metal's d and 0.7 for a metal's p."}, "notes": ["Our DFT code projects the states on free atoms' orbitals, made orthogonal by Löwdin's method, and our own script averages over energy, so counts and shares are approximate.", "A shell's centre is the mean energy of the middle 80% of its filled states, over all its element's atoms, and its marks are the means around their 10% and 90% points. Its count includes its share of the bonds, so a formally empty shell has one too.", "Energies are from the valence-band top, and states are counted down to −12 eV, or −17 for K 3p, B 2p and Cl 3p. A shell may have gaps between its marks, so its centre is a mean and needn't be a level. Weight in a distant band can pull a mark far out, and the centre too.", "The shares of the highest filled and the lowest empty state are means over any states that are degenerate with them. Those within 0.3 eV can differ, since a flatter band nearby can outweigh that state.", "The remaining notes are on the crystal's structure and ground state.", "r²SCAN puts Cu's and Ag's filled d levels too high, so such a compound's gap is typically 1 to 2 eV too narrow, and can close."], "caution": "Some of these results are doubtful; see the notes after them.", "values": {"filled_shells": {"K 3p": {"electrons_per_atom": 6.0, "centre_eV": -12.18, "lower_mark_eV": -12.2, "upper_mark_eV": -12.2}, "Ag 4d": {"electrons_per_atom": 9.9, "centre_eV": -1.41, "lower_mark_eV": -2.7, "upper_mark_eV": -0.2}, "B 2p": {"electrons_per_atom": 2.1, "centre_eV": null, "lower_mark_eV": null, "upper_mark_eV": -4.1}, "Cl 3p": {"electrons_per_atom": 5.3, "centre_eV": -2.42, "lower_mark_eV": -5.3, "upper_mark_eV": -0.8}}, "shares_within_0.3_eV_of_the_valence_band_top_percent": {"Cl 3p": 52, "Ag 4d": 46, "the rest": 1}, "shares_within_0.3_eV_of_the_conduction_band_bottom_percent": {"Cl 3p": 12, "B 2p": 9, "the rest": 78}, "shares_of_the_highest_filled_state_percent": {"Cl 3p": 56, "Ag 4d": 42, "the rest": 1}, "shares_of_the_lowest_empty_state_percent": {"Cl 3p": 8, "the rest": 92}}, "structure": {"cell": {"a": 6.037, "c": 26.548}, "sites": [["K", "3a", 0, 0, 0], ["Ag", "3b", 0, 0, 0.5], ["B", "6c", 0, 0, 0.2521], ["Cl", "6c", 0, 0, 0.3218], ["Cl", "18f", 0.0205, 0.302, 0.7708]], "relaxed_in": "r²SCAN", "starting_structure": "a calculated one from the Alexandria database"}, "ground_state": {"method": "r²SCAN", "program": "our DFT code", "energy_above_hull_meV_per_atom": 17, "magnetic_order": "none"}, "notes_on_the_results": {"notes": ["Part of B 2p lies far down, among the s bands, which pull its lower mark down to −14.9 eV, and can pull its centre too, which comes out at −8.14 eV, so neither is given as a value.", "The highest energy at which K 3p holds most of the states is −12.16 eV, and the next band begins 4.95 eV above that.", "The rest of the states lies in shells that aren't named, such as most elements' outer s, or in no orbital, as between the atoms. At the conduction-band bottom it is so large that the named shells are a poor description. Most metals' empty p shells aren't projected on, so their neighbours' counts and shares take in part of that weight."]}, "run_times": {"this_property": ["Our DFT code, r²SCAN single point with density of states (12 atoms, 5×5×5 k-mesh, 11×11×11 k-mesh for the density of states): 33 s on 16 vCPUs (Intel Xeon)."]}}